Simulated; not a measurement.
{"formula": "TiFe2Co3", "space_group": "Cmmm", "property": "relaxed structure and formation energy", "method": {"name": "r²SCAN", "program": "dft", "known_error": "On magnetic metals in our tests, it missed measured formation enthalpies by 0.08 eV per atom and volumes by 2% on average. Its competing phases and elements may have used any of our builds. Put on one zero, their energies agreed within 0.13 meV per atom in nine of ten, but about one magnetic run in fifty ended in another state."}, "notes": ["A learned potential took the relaxation's first steps, and DFT finished it. No distortion of lower symmetry was looked for, except any that an order of spins or orbitals brings, so the crystal may be unstable against one.", "The hull is built from a list of measured and predicted phases of these elements, in the same method. Most of those were relaxed by a learned potential and then loosely by DFT, which in a few left the potential's cell as it was.", "In our tests the cohesive energies of 22 transition metals missed by 0.4 eV per atom on average, and a compound carries its elements' errors in proportion.", "The states at the Fermi level are averaged over about 0.1 eV.", "A label such as Fe1 counts that element's sites, in the structure's order.", "The formation energy is relative to ω-Ti (lower in r²SCAN than its usual form), ferromagnetic bcc Fe and ferromagnetic fcc Co (lower in r²SCAN than its usual form).", "Our list of phases has no other structure of this formula, so none was compared.", "r²SCAN puts the magnetic metals Cr, Fe and Co too low in energy beside many of their compounds, so one that has been made can seem unstable, most of all where that element is among its competing phases. In our tests, the formation energies of CoSb, Co₂P, Zr₂Co, HfCo₂, FeGe, FeSi and Cr₃Si lay about 0.1 to 0.2 eV per atom above measured ones, but those of Pt's alloys with Cr or Fe (CrPt₃, FePt, FePt₃ and Fe₃Pt) lay about as far below.", "r²SCAN can give a metal moments that are too large, or that the real one lacks, and can choose the wrong order."], "structure": {"cell": {"a": 4.085, "b": 12.296, "c": 5.765}, "sites": [["Ti", "4i", 0, 0.3367, 0], ["Fe", "2a", 0, 0, 0], ["Fe", "2d", 0, 0, 0.5], ["Fe", "4j", 0, 0.3313, 0.5], ["Co", "4l", 0, 0.5, 0.2595], ["Co", "8n", 0, 0.1648, 0.258]], "relaxed_in": "r²SCAN", "before_relaxation": {"source": "a calculated one from the Alexandria database", "space_group": "Cmmm", "cell": {"a": 4.077, "b": 12.246, "c": 5.8}, "sites": [["Ti", "4i", 0, 0.3386, 0], ["Fe", "2a", 0, 0, 0], ["Fe", "2d", 0, 0, 0.5], ["Fe", "4j", 0, 0.3313, 0.5], ["Co", "4l", 0, 0.5, 0.2622], ["Co", "8n", 0, 0.1657, 0.2568]]}}, "values": {"formation_energy_eV_per_atom": -0.263, "energy_above_hull_meV_per_atom": 19, "cohesive_energy_eV_per_atom": 4.96, "band_gap_eV": 0.0, "states_at_fermi_level_per_eV_per_atom": 0.33, "unenhanced_sommerfeld_coefficient_mJ_per_K2_per_mol_of_atoms": 0.77, "density_g_per_cm3": 7.71, "volume_Å3_per_atom": 12.07, "magnetic_order": "ferromagnetic", "kind_of_order_is_decided_in_this_method": true, "net_moment_μB_per_formula_unit": 10.56, "dimensions_of_bonding": 3, "is_polar": false, "nearest_neighbours_Å": {"Fe–Co": 2.46, "Ti–Co": 2.5}, "neighbours": {"Ti": "8 Co (2 at 2.50, 4 at 2.53 and 2 at 2.58 Å), 4 Fe (2 at 2.86 and 2 at 2.88 Å) and 2 Ti at 2.95 Å", "Fe1": "8 Co (4 at 2.51 and 4 at 2.53 Å), 4 Ti at 2.86 Å and 2 Fe at 2.88 Å", "Fe2": "8 Co (4 at 2.46 and 4 at 2.47 Å) and 6 Fe (2 at 2.88 and 4 at 2.91 Å)", "Fe3": "8 Co (4 at 2.47, 2 at 2.48 and 2 at 2.50 Å), 4 Fe (2 at 2.86 and 2 at 2.91 Å) and 2 Ti at 2.88 Å", "Co1": "6 Fe (2 at 2.47, 2 at 2.50 and 2 at 2.53 Å), 2 Ti at 2.50 Å and 5 Co (1 at 2.77 and 4 at 2.88 Å)", "Co2": "5 Fe at 2.46 to 2.51 Å, 3 Ti (2 at 2.53 and 1 at 2.58 Å) and 6 Co at 2.79 to 2.98 Å"}, "lowest_mixture_of_other_formulas": [{"formula": "FeCo", "space_group": "Pm-3m", "share_of_atoms": 0.667, "formation_energy_eV_per_atom": -0.219, "structure_is_from": "the Materials Project"}, {"formula": "TiCo", "space_group": "Pm-3m", "share_of_atoms": 0.333, "formation_energy_eV_per_atom": -0.408, "structure_is_from": "the Materials Project"}], "energy_above_that_mixture_meV_per_atom": 19}, "run_times": {"relaxation_and_ground_state": ["The learned potential PET-OMat, first guess at the structure, which DFT may not use (12 atoms): 8 s on 4 vCPUs (Intel Xeon).", "r²SCAN single point (12 atoms, 72 k-points, spin-polarised): 46 s on 4 vCPUs (Intel Xeon).", "r²SCAN single point (12 atoms, 320 k-points, spin-polarised, light settings): 55 s on 16 vCPUs (Intel Xeon).", "r²SCAN relaxation, 3 runs (spin-polarised): from 28 s (12 atoms, 270 k-points, 5 steps) to 35 s (24 atoms, 140 k-points, 6 steps) on 16 vCPUs (Intel Xeon), summing to 98 s.", "r²SCAN single point (12 atoms, 320 k-points, light settings): 19 s on 4 vCPUs (Intel Xeon).", "r²SCAN single point, 37 runs (spin-polarised): from 6 s (12 atoms, 320 k-points, light settings) to 66 s (24 atoms, 160 k-points, light settings) on 16 vCPUs, summing to 16 min.", "r²SCAN single point with band energies (12 atoms, 576 k-points, bands at 261 k-points, spin-polarised): 23 s on 16 vCPUs (AMD EPYC).", "Together these used 5.2 vCPU-hours."]}}